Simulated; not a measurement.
{"formula": "LiMgBrCl2", "space_group": "P2_1/m", "property": "electric field gradients and quadrupole couplings", "method": {"name": "r²SCAN+rVV10", "program": "dft", "known_error": "In our tests on 74 crystals, 83 quadrupole couplings of various elements lay typically 10% from the measured ones, and within 25% four times in five, though small ones can be far off."}, "notes": ["The gradients are for atoms at rest. Vzz is the tensor's principal value of largest size. A coupling is the size of eQVzz/h, for the isotope's tabulated quadrupole moment Q (Stone, IAEA, INDC(NDS)-0833, 2021). A site's number counts its element's sites in the structure's order.", "The remaining notes are on the crystal's structure and ground state.", "The gap of a halide in r²SCAN+rVV10 is typically 25 to 35% too narrow, by our tests."], "caution": "The crystal's structure or ground state is in some doubt; see the notes after the results.", "values": {"sites": {"Li": {"Vzz_1e21_V_per_m2": 0.03, "asymmetry": 0.03, "isotope": "7Li", "quadrupole_coupling_size_MHz": 0.029, "highest_NQR_line_MHz": 0.014}, "Mg": {"Vzz_1e21_V_per_m2": -0.48, "asymmetry": 0.66, "isotope": "25Mg", "quadrupole_coupling_size_MHz": 2.3, "highest_NQR_line_MHz": 0.643}, "Br": {"Vzz_1e21_V_per_m2": -10.2, "asymmetry": 0.07, "isotope": "79Br", "quadrupole_coupling_size_MHz": 75.8, "highest_NQR_line_MHz": 37.9}, "Cl1": {"Vzz_1e21_V_per_m2": 4.82, "asymmetry": 0.18, "Vzz_axis": "towards a neighbouring Mg", "isotope": "35Cl", "quadrupole_coupling_size_MHz": 9.53, "highest_NQR_line_MHz": 4.79}, "Cl2": {"Vzz_1e21_V_per_m2": -2.54, "asymmetry": 0.6, "Vzz_axis": "at 57° to its shortest bond (to Mg)", "isotope": "35Cl", "quadrupole_coupling_size_MHz": 5.02, "highest_NQR_line_MHz": 2.65}}}, "structure": {"cell": {"a": 6.405, "b": 3.763, "c": 9.332, "beta": 104.3}, "sites": [["Li", "2e", 0.1912, 0.25, 0.4585], ["Mg", "2e", 0.3589, 0.25, 0.8373], ["Br", "2e", 0.5202, 0.25, 0.3316], ["Cl", "2e", 0.0014, 0.25, 0.6655], ["Cl", "2e", 0.7289, 0.25, 0.0104]], "relaxed_in": "r²SCAN+rVV10", "starting_structure": "a calculated one from the Alexandria database"}, "ground_state": {"method": "r²SCAN+rVV10", "program": "dft", "energy_above_hull_meV_per_atom": 20, "magnetic_order": "none"}, "notes_on_the_results": {"notes": ["By Löwdin's projections, Cl1's p orbital along the axis of Vzz holds 1.89 electrons, and the two across it 1.94 each on average; Cl2's p orbital along the axis of Vzz holds 1.93 electrons, and the two across it 1.90 each on average. These counts move charge from anions to cations, so they compare only between sites with like neighbours, and to about 0.03 electron. In our tests an imbalance of under 0.2 electron followed the gradient poorly.", "The remaining notes are on the crystal's structure and ground state.", "The crystal's relaxation moved far from the starting structure."]}, "run_times": {"this_property": ["r²SCAN+rVV10 single point with electric field gradients (10 atoms, 168 k-points): 22 s on 4 vCPUs (Intel Xeon).", "r²SCAN+rVV10 single point (10 atoms, 168 k-points): 32 s on 4 vCPUs (Intel Xeon).", "Together these used 3.6 vCPU-minutes."]}}